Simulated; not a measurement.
{"formula": "Na4FeI6F", "space_group": "F-43m", "property": "orbital make-up of the electronic states", "method": {"name": "r²SCAN+U+rVV10 (U = 2.5 eV on Fe), with Löwdin's projections of the states", "program": "our DFT code", "known_error": "In our tests on eleven compounds of Cr to Ni, VASP's U, which acts on other orbitals than our DFT code's, gave the d states 1 to 9 points more of the valence edge, in one made the lowest empty state another band's, and moved the d states' centre up by up to 0.4 eV and the anion's p down by up to 0.6 in the five where those were compared, while another choice of orbitals often changes a share by 10 to 60% of itself."}, "notes": ["Our DFT code projects the states on free atoms' orbitals, made orthogonal by Löwdin's method, and our own script averages over energy, so counts and shares are approximate.", "A shell's centre is the mean energy of the middle 80% of its filled states, over all its element's atoms, and its marks are the means around their 10% and 90% points. Its count includes its share of the bonds, so a formally empty shell has one too.", "What a shell has below the lowest energy that is counted, as in the 2s bands of N, O and F, is left out, so its count can be short.", "Energies are from the valence-band top, and states are counted down to −12 eV. A shell may have gaps between its marks, so its centre is a mean and needn't be a level. Weight in a distant band can pull a mark far out, and the centre too.", "The U lowers the filled states of the shell that it acts on and raises the empty ones, so these figures depend on its size.", "The shares of the highest filled and the lowest empty state are means over any states that are degenerate with them. Those within 0.3 eV can differ, since a flatter band nearby can outweigh that state.", "The rest of the states lies in shells that aren't named, such as most elements' outer s, or in no orbital, as between the atoms. Most metals' empty p shells aren't projected on, so their neighbours' counts and shares take in part of that weight.", "These states are calculated without spin–orbit coupling, which would split I 5p.", "The remaining notes are on the crystal's structure and ground state.", "In our tests on five chlorides and bromides, the gap in r²SCAN with a U was up to 1.5 eV too narrow. We have tested no fluoride, whose gap may be several eV too narrow.", "With spin–orbit coupling a gap in r²SCAN+U+rVV10 is usually too narrow, so it needn't be nearer the real one than the gap without.", "r²SCAN+U+rVV10 can choose the wrong magnetic order, or give one to a crystal that really has none."], "caution": "The crystal's structure or ground state is in some doubt; see the notes after the results.", "values": {"filled_shells": {"Fe 3d": {"electrons_per_atom": 6.1, "centre_eV": -5.86, "lower_mark_eV": -6.5, "upper_mark_eV": -2.1}, "I 5p": {"electrons_per_atom": 5.6, "centre_eV": -1.29, "lower_mark_eV": -2.7, "upper_mark_eV": -0.3}, "F 2p": {"electrons_per_atom": 5.8, "centre_eV": -3.79, "lower_mark_eV": -3.8, "upper_mark_eV": -3.8}}, "shares_within_0.3_eV_of_the_valence_band_top_percent": {"I 5p": 99, "the rest": 1}, "shares_within_0.3_eV_of_the_conduction_band_bottom_percent": {"Fe 3d": 52, "I 5p": 43, "the rest": 4}, "shares_of_the_highest_filled_state_percent": {"I 5p": 100}, "shares_of_the_lowest_empty_state_percent": {"Fe 3d": 55, "I 5p": 37, "the rest": 7}}, "structure": {"cell": {"a": 12.411}, "sites": [["Na", "16e", 0.3512, 0.3512, 0.3512], ["Fe", "4a", 0, 0, 0], ["I", "24f", 0.2259, 0, 0], ["F", "4c", 0.25, 0.25, 0.25]], "relaxed_in": "r²SCAN+U+rVV10 (U = 2.5 eV on Fe)", "starting_structure": "a calculated one, made by putting other elements into a structure from the Materials Project or the Crystallography Open Database and relaxing it with the learned potential PET-OMat"}, "ground_state": {"method": "r²SCAN+U+rVV10", "program": "our DFT code", "energy_above_hull_meV_per_atom": 186, "magnetic_order": "antiferromagnetic"}, "notes_on_the_results": {"notes": ["The remaining notes are on the crystal's structure and ground state.", "The ground state's band edges weren't searched for again with spin–orbit coupling, so its gap with that may be too wide."]}, "run_times": {"this_property": ["Our DFT code, r²SCAN+U+rVV10 single point with density of states (24 atoms, 3×3×3 k-mesh, 245-point k-mesh for the density of states, spin-polarised): 87 s on 16 vCPUs (AMD EPYC)."]}}